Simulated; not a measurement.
{"formula": "MnSbPoO6", "space_group": "Cc", "property": "magnetic ordering temperature, exchange couplings and magnons", "method": {"name": "r²SCAN+U (U = 1.7 eV on Mn) fit to collinear orders' energies, with a classical Monte Carlo", "program": "The DFT code and UppASD 6.0.2", "known_error": "On oxides and fluorides with a U it was mostly too low, and came within a quarter of the measured ordering temperature for 7 of 9 in our first test but only 1 of 11 in a second, where it gave 0.1 to 2 times the measured one, and it was far too high for a ferromagnetic iodide."}, "notes": ["The couplings are from the energies of collinear orders, with the relaxed crystal held. 15 runs were made, in cells of up to 36 atoms. The k-meshes have 24 to 48 points.", "The Curie–Weiss temperature is much rougher than an ordering temperature, and can have the wrong sign where couplings compete.", "A coupling's neighbours are the number of such pairs that an atom of its first site has, on average.", "With the same couplings, quantum spins S would have mean-field and Curie–Weiss temperatures (S + 1)/S times as large as these classical ones.", "With a U the couplings and magnons may still be too strong. Classical spins order too low, which can hide that in the temperature.", "The values leave out spin–orbit coupling.", "The remaining notes are on the crystal's structure and ground state.", "Nearly all the compounds of Po from which the hull is built are copies of like elements' compounds, so a missing competing phase is likelier than usual.", "Without spin–orbit coupling, the gap in r²SCAN+U of a compound of Pb, Bi or Po can be far wider than the real one, as it is in PbTe and Bi₂Te₃.", "With spin–orbit coupling a gap in r²SCAN+U is usually too narrow, so it needn't be nearer the real one than the gap without.", "r²SCAN+U can choose the wrong magnetic order, or give one to a crystal that really has none.", "With a U, an order of the d orbitals can distort a crystal far more than it really does."], "values": {"curie_temperature_K": 16, "mean_field_temperature_K": 22, "curie_weiss_temperature_K": 22, "model_keeps_the_order": true, "magnon_bandwidth_meV": 5.1, "spin_wave_stiffness_meV_Å2": 14, "exchange_stiffness_pJ_per_m": 0.19, "mean_spins_with_what_they_induce_μB": {"Mn": 4.0}, "chief_couplings": [{"pair": "Mn–Mn", "distance_Å": 5.17, "neighbours": 2, "J_meV": 0.48}, {"pair": "Mn–Mn", "distance_Å": 5.26, "neighbours": 2, "J_meV": 0.89}, {"pair": "Mn–Mn", "distance_Å": 5.26, "neighbours": 2, "J_meV": 0.3}, {"pair": "Mn–Mn", "distance_Å": 5.61, "neighbours": 2, "J_meV": -0.07}, {"pair": "Mn–Mn", "distance_Å": 5.65, "neighbours": 2, "J_meV": -0.13}, {"pair": "Mn–Mn", "distance_Å": 5.7, "neighbours": 2, "J_meV": 0.2}, {"pair": "Mn–Mn", "distance_Å": 7.59, "neighbours": 2, "J_meV": 1.14}]}, "structure": {"cell": {"a": 5.169, "b": 9.152, "c": 9.561, "beta": 91.11}, "sites": [["Mn", "4a", 0, 0.1642, 0], ["Sb", "4a", 0.0003, 0.1666, 0.5002], ["Po", "4a", 0.483, 0.0038, 0.2502], ["O", "4a", 0.1479, 0.0134, 0.3757], ["O", "4a", 0.1709, 0.3126, 0.8926], ["O", "4a", 0.1756, 0.321, 0.3927], ["O", "4a", 0.311, 0.1671, 0.6237], ["O", "4a", 0.3209, 0.1785, 0.1143], ["O", "4a", 0.3614, 0.4973, 0.6025]], "relaxed_in": "r²SCAN+U (U = 1.7 eV on Mn)", "starting_structure": "a guess, made by putting other elements into another crystal's structure, with its cell estimated from like compounds, by learned potentials and a fit to DFT's volumes"}, "ground_state": {"method": "r²SCAN+U", "program": "dft", "energy_above_hull_meV_per_atom": 25, "magnetic_order": "ferromagnetic"}, "notes_on_the_results": {"notes": ["They are fitted to E = −Σ J e·e over pairs of unit vectors, so a positive J favours parallel spins. There are 7 couplings, out to 7.6 Å, which take in those of longer bonds. The fit misses the energies by 0.02 meV per spin, where those energies span 4.6 meV per spin.", "All of one atom's couplings add up to: Mn +5.64 meV.", "In the model this order is stable against every small turn, so no spiral, canting or other order lies lower.", "The magnons are from linear spin-wave theory without anisotropy. Their stiffness is the geometric mean of three principal values that run from 5.7 to 33 meV Å².", "The remaining notes are on the crystal's structure and ground state.", "The crystal's relaxation began in space group P-31c with 18 atoms in the primitive cell, and didn't keep that symmetry."]}, "run_times": {"this_property": ["r²SCAN+U single point, 14 runs (spin-polarised): from 24 s (18 atoms, 48 k-points) to 2.7 min (36 atoms, 36 k-points) on 16 vCPUs, summing to 18 min.", "r²SCAN+U single point (18 atoms, 48 k-points, spin-polarised): 88 s on 4 vCPUs (Intel Xeon).", "UppASD, classical Heisenberg Monte Carlo temperature scan with the model's ground state and spin waves (2 spins and 14 couplings per cell, supercells of some thousands of spins): 24 s on 16 vCPUs (AMD EPYC).", "Together these used 5.1 vCPU-hours."]}}